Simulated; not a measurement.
{"material": "amorphous C₅₆B₃₅N₉ at 2.720 g/cm³", "nominal_atomic_percent": {"B": 35.0, "C": 56.0, "N": 9.0}, "how_its_cells_were_made": "Learned potentials (NEPs) cooled 6 melts of about 100 atoms (starting temperature 4500 to 4800 K) at 9.8 to 10 K/ps, at the stated density. Of several coolings of each, the amorphous one of lowest energy was annealed by the learned potential PET-MAD. The amorphous ones were 6 from NEP89. VASP, in r²SCAN+rVV10 without spin, then relaxed each glass's atoms at 0 K. Springs hindered gas molecules from forming while it was hot. The density is an input. So fast a quench leaves far more dangling bonds than a real film has, and the composition may really crystallise or unmix.", "cell": "Number 6 of 6. One cell's values scatter about the glass's.", "atoms_in_the_cell": {"B": 35, "C": 56, "N": 9}, "structure": {"method": "A learned potential's quench, last relaxed in r²SCAN+rVV10 by our DFT code.", "cubic_cell_side_angstrom": 8.957, "positions_angstrom": {"B": [[1.34, 1.7, 2.92], [6.93, 6.42, 6.73], [4.0, 2.53, 2.13], [4.33, 4.86, 3.69], [7.24, 1.6, 5.15], [1.15, 3.66, 7.34], [0.42, 2.81, 0.69], [0.24, 6.37, 7.64], [2.91, 3.75, 4.24], [8.44, 4.62, 5.81], [4.93, 7.98, 6.74], [6.75, 3.06, 1.12], [3.34, 7.88, 4.98], [5.68, 0.73, 1.94], [5.48, 1.47, 5.63], [2.38, 4.97, 2.09], [4.24, 5.96, 0.53], [8.05, 1.14, 2.36], [7.36, 5.57, 1.46], [1.01, 2.97, 4.97], [6.11, 2.46, 3.39], [6.45, 2.43, 7.67], [7.76, 6.34, 4.2], [2.55, 8.92, 6.59], [6.89, 4.23, 3.54], [7.95, 4.27, 8.13], [0.17, 8.32, 3.59], [3.07, 3.67, 8.81], [8.82, 4.12, 2.98], [6.42, 8.86, 5.59], [6.13, 7.71, 0.16], [7.16, 7.77, 2.35], [5.66, 3.65, 5.65], [1.47, 8.82, 1.67], [2.85, 6.26, 7.1]], "C": [[3.43, 1.12, 7.24], [8.3, 1.04, 8.72], [8.02, 5.43, 7.1], [4.59, 7.74, 3.96], [1.71, 2.15, 1.31], [3.17, 2.4, 0.78], [3.17, 1.04, 8.84], [3.87, 1.31, 3.36], [0.85, 8.28, 4.95], [0.1, 8.8, 6.19], [8.93, 5.82, 1.2], [5.53, 3.95, 4.16], [2.97, 2.38, 6.5], [5.69, 7.69, 4.97], [2.41, 7.56, 1.86], [0.59, 6.6, 0.2], [5.47, 0.19, 0.25], [6.54, 3.71, 8.54], [7.36, 0.63, 7.78], [2.94, 6.35, 8.66], [3.41, 4.92, 6.44], [7.8, 1.99, 3.74], [1.06, 0.06, 7.19], [4.29, 6.41, 3.1], [3.1, 5.09, 4.96], [4.95, 0.67, 6.92], [2.55, 2.44, 5.09], [5.0, 1.77, 4.22], [0.68, 0.63, 8.4], [3.85, 8.15, 1.66], [6.35, 6.82, 1.45], [6.61, 2.57, 6.15], [5.5, 4.57, 7.85], [4.75, 6.8, 1.72], [6.74, 6.81, 5.22], [2.24, 0.02, 4.9], [1.97, 6.89, 0.54], [7.71, 0.06, 6.5], [1.32, 6.48, 6.6], [2.51, 1.28, 4.07], [2.69, 6.43, 2.95], [4.83, 4.39, 6.66], [1.73, 0.82, 0.42], [5.87, 7.01, 7.72], [2.75, 3.61, 7.26], [5.92, 1.0, 8.04], [3.03, 4.98, 0.62], [1.31, 6.83, 5.26], [0.77, 4.99, 2.09], [2.31, 6.22, 4.41], [8.06, 2.0, 0.97], [4.45, 8.95, 2.84], [8.1, 4.89, 4.32], [5.23, 5.87, 8.36], [0.26, 2.7, 3.65], [4.11, 0.09, 0.5]], "N": [[0.47, 0.37, 2.58], [6.96, 0.17, 2.26], [0.29, 3.66, 8.47], [5.62, 2.32, 1.95], [8.21, 7.32, 3.23], [3.5, 7.59, 6.48], [0.52, 3.67, 6.06], [7.28, 4.25, 2.12], [3.31, 3.88, 2.84]]}}, "density": {"method": "It's an input.", "g_per_cm3": 2.72}, "pressure": {"method": "The static pressure at that density, in r²SCAN+rVV10 by our DFT code.", "known_error": "It was within 1.5 GPa of VASP's in 19 films. It depends on the quench, and isn't a prediction of a deposited film's stress.", "gpa": 5.1}, "thermal_conductivity": {"method": "Calculated by the harmonic theory of Allen and Feldman, in r²SCAN+rVV10 without spin, by our plane-wave PAW DFT code. That relaxed the cell's atoms again at its volume, to 0.003 eV/Å, and found its force constants by perturbation theory, at 500 eV and the k-point (¼, ¼, ¼). They were interpolated to 4×4×4 wavevectors. The long-ranged forces of the Born charges are left out in this cell, where the filled and empty levels at that k-point, which may be a defect's, lie within 0.5 eV, and the levels there are smeared by 0.05 eV. A mode's diffusivity sums its couplings to the others by the heat flux, and we gave that sum's delta function a Gaussian's standard deviation of 2.5 meV, which is four spacings of the lower half of the modes. The modes have Bose–Einstein statistics, and the structure is frozen at every temperature. Anharmonicity, the long free paths of sound waves, any electrons' heat and a film's interfaces are left out.", "known_error": "It failed its check, and can read far too low. For 17 films of silicon nitride, silicon and carbon at room temperature, it gave a median 0.7 of the measured value, and 0.4 to 1.0 for eight in ten. It told them apart no better than one constant does. Hydrogenated silicon came out at a third of the measured value, and a bulk diamond-like carbon at under a tenth. Three carbon films read 0.8 to 1.5 at room temperature, and 0.4 to 0.9 at 100 K.", "cautions": ["Some of these results are doubtful; see the notes after them."], "at_300_k_w_per_m_k": 1.95, "along_x_y_and_z_at_300_k_w_per_m_k": [1.86, 1.59, 2.39], "by_temperature_w_per_m_k": {"100 K": 0.452, "150 K": 0.86, "200 K": 1.27, "250 K": 1.64, "300 K": 1.95, "400 K": 2.39, "500 K": 2.67, "600 K": 2.86}, "notes_on_the_results": {"cautions": ["In this cell, halving or doubling the Gaussian changes the value at 100 K by 31%."]}}, "run_times": ["r²SCAN+rVV10 relaxation, perturbation theory and Allen–Feldman sums in our DFT code (100 atoms): 279 s on 16 vCPUs (AMD EPYC)."]}